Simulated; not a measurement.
{"formula": "C5H5CdCl3N4", "space_group": "P2_1/c", "property": "orbital make-up of the electronic states", "method": {"name": "r²SCAN+rVV10, with Löwdin's projections of the states", "program": "our DFT code", "known_error": "In our tests on 61 crystals, our DFT code and VASP agreed within 0.05 eV on a centre and 1 point on a share nine times in ten, but another choice of orbitals often changes a share by 10 to 60% of itself, and typically moves a centre by 0.1 eV, or by 0.3 for an early metal's d and 0.7 for a metal's p."}, "notes": ["Our DFT code projects the states on free atoms' orbitals, made orthogonal by Löwdin's method, and our own script averages over energy, so counts and shares are approximate.", "A shell's centre is the mean energy of the middle 80% of its filled states, over all its element's atoms, and its marks are the means around their 10% and 90% points. Its count includes its share of the bonds, so a formally empty shell has one too.", "In our tests against measurement (in arXiv:1505.05245 and arXiv:2007.11150), r²SCAN put the d states of Zn and Cd 1.6 to 3.2 eV too high.", "Energies are from the valence-band top, and states are counted down to −12 eV, or −17 for Cd 4d. A shell may have gaps between its marks, so its centre is a mean and needn't be a level. Weight in a distant band can pull a mark far out, and the centre too.", "The shares of the highest filled and the lowest empty state are means over any states that are degenerate with them. Those within 0.3 eV can differ, since a flatter band nearby can outweigh that state.", "The rest of the states lies in shells that aren't named, such as most elements' outer s, or in no orbital, as between the atoms. Most metals' empty p shells aren't projected on, so their neighbours' counts and shares take in part of that weight.", "The remaining notes are on the crystal's structure and ground state.", "The gap in r²SCAN+rVV10 is typically 20 to 30% too narrow, by our tests."], "caution": "Some of these results are doubtful; see the notes after them.", "values": {"filled_shells": {"Cd 4d": {"electrons_per_atom": 10.0, "centre_eV": -6.33, "lower_mark_eV": -6.6, "upper_mark_eV": -5.8}, "C 2p": {"electrons_per_atom": 2.5, "centre_eV": -5.12, "lower_mark_eV": -9.3, "upper_mark_eV": -1.0}, "N 2p": {"electrons_per_atom": 3.3, "centre_eV": -4.87, "lower_mark_eV": -10.3, "upper_mark_eV": -0.9}, "H 1s": {"electrons_per_atom": 0.6, "centre_eV": -6.12, "lower_mark_eV": -10.0, "upper_mark_eV": -3.7}, "Cl 3p": {"electrons_per_atom": 5.7, "centre_eV": -1.0, "lower_mark_eV": -2.7, "upper_mark_eV": -0.2}}, "shares_within_0.3_eV_of_the_valence_band_top_percent": {"Cl 3p": 86, "C 2p": 6, "Cd 4d": 4, "N 2p": 4, "the rest": 1}, "shares_within_0.3_eV_of_the_conduction_band_bottom_percent": {"C 2p": 67, "N 2p": 28, "Cl 3p": 1, "the rest": 4}, "shares_of_the_highest_filled_state_percent": {"Cl 3p": 87, "Cd 4d": 6, "C 2p": 4, "N 2p": 2, "the rest": 1}, "shares_of_the_lowest_empty_state_percent": {"C 2p": 66, "N 2p": 29, "Cl 3p": 1, "the rest": 4}}, "structure": {"cell": {"a": 11.683, "b": 12.344, "c": 6.648, "beta": 96.81}, "sites": [["Cd", "4e", 0.1751, 0.2456, 0.4495], ["C", "4e", 0.139, 0.6053, 0.8102], ["C", "4e", 0.1926, 0.6487, 0.9928], ["C", "4e", 0.2045, 0.5798, 0.6594], ["C", "4e", 0.365, 0.638, 0.8832], ["C", "4e", 0.4972, 0.6054, 0.6858], ["N", "4e", 0.3057, 0.6657, 0.0316], ["N", "4e", 0.3189, 0.5985, 0.6992], ["N", "4e", 0.4012, 0.5789, 0.5747], ["N", "4e", 0.4796, 0.6412, 0.8729], ["H", "4e", 0.047, 0.5915, 0.7886], ["H", "4e", 0.1407, 0.67, 0.1118], ["H", "4e", 0.1739, 0.5457, 0.5129], ["H", "4e", 0.4184, 0.098, 0.8635], ["H", "4e", 0.4586, 0.1635, 0.5112], ["Cl", "4e", 0.0303, 0.1609, 0.1631], ["Cl", "4e", 0.1879, 0.0873, 0.7091], ["Cl", "4e", 0.3372, 0.1665, 0.2425]], "relaxed_in": "r²SCAN+rVV10", "starting_structure": "a measured one from the Crystallography Open Database"}, "ground_state": {"method": "r²SCAN+rVV10", "program": "our DFT code", "energy_above_hull_meV_per_atom": 219, "magnetic_order": "none"}, "notes_on_the_results": {"notes": ["What a shell has below the lowest energy that is counted, as in the 2s bands of N, O and F, is left out, so its count can be short. That limit may run through a band here, so the marks and centres of N 2p and H 1s may depend on it."]}, "run_times": {"this_property": ["Our DFT code, r²SCAN+rVV10 single point with density of states (72 atoms, 36 k-points, 225-point k-mesh for the density of states): 2.7 min on 16 vCPUs (AMD EPYC)."]}}